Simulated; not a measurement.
{"formula": "Sb2OTe2", "space_group": "C2/m", "property": "point defect", "of": {"defect": "Te vacancy", "site": ["Te", "4i", 0.351, 0, 0.4078]}, "method": {"name": "DD-RSH-CAM supercell at one k-point, with the atoms held where r²SCAN+rVV10 left them after a search in PBEsol, and corrected for its size", "program": "VASP 6.6.1, with our DFT code for the band gap and the permittivities, our DFT code for the step to the valence-band top, and pydefect 0.10.1 for the correction", "known_error": "Seven anion vacancies' levels were 0.2 eV from measured ones on average. Any check of this hybrid's levels against measurement, here or in the notes, used r²SCAN's step from the supercell's highest filled level to the valence-band top. None was repeated with the hybrid's own step, which is used here. That step is calculated in our DFT code, and is taken to be the same in VASP."}, "notes": ["In our tests on nine oxides of Zn, Cd or main-group metals, DD-RSH-CAM's gap was always wider than the measured one, by 0.7 eV on average. So this gap may be too wide, and levels may lie nearer one edge or both than is given.", "The remaining notes are on the crystal's structure and ground state.", "The ground state's two gaps alone don't show whether spin–orbit coupling has inverted the bands.", "Without spin–orbit coupling, a narrow gap in r²SCAN+rVV10 of a compound of Sb, Te, Hg or Tl can be too wide as well as too narrow."], "caution": "Some of these results are doubtful; see the notes after them.", "structure": {"cell": {"a": 12.039, "b": 4.227, "c": 11.207, "beta": 103.61}, "sites": [["Sb", "4i", 0.1138, 0, 0.3781], ["Sb", "4i", 0.2087, 0, 0.8801], ["O", "4i", 0.2591, 0, 0.0641], ["Te", "4i", 0.351, 0, 0.4078], ["Te", "4i", 0.4268, 0, 0.8213]], "relaxed_in": "r²SCAN+rVV10", "starting_structure": "a guess, made by putting other elements into another crystal's structure, and relaxing or resizing it with learned potentials"}, "values": {"host_band_gap_eV": 0.35, "stable_charges": [2, 1, 0], "further_charges_may_be_stable": true, "transition_levels": [{"charges": "+2/+1", "above_valence_band_eV": 0.16, "below_conduction_band_eV": 0.19}, {"charges": "+1/0", "above_valence_band_eV": null, "below_conduction_band_eV": null}]}, "ground_state": {"method": "r²SCAN+rVV10", "program": "our DFT code", "energy_above_hull_meV_per_atom": 50, "magnetic_order": "none"}, "notes_on_the_results": {"notes": ["Those differ slightly, which adds to the error of any difference between the runs, and can by itself fail a check.", "Charges from +2 to 0 were calculated, in a supercell of 50 atoms whose images lie 11.2 Å apart. There, at one mean-value k-point, away from Γ, VASP relaxed eight defect structures with PBEsol, and then, with r²SCAN+rVV10, the best at each charge that the defect held. A relaxation stops, often at its first step in the second functional, once it is predicted to gain under 4 meV more in the first or 8 meV in the second, and that gain is counted. One that runs out of steps may have up to 50 meV left. The size correction (after Kumagai and Oba) uses a static permittivity taken as 13 to over 200 by axis. In our DFT code's perturbation theory with r²SCAN a polar vibration is too near zero in frequency to fix the permittivity, and that vibration is taken as real and very soft. That functional gives this crystal a direct gap of only 0.31 eV, so the permittivity is a rough one, from a coarse k-mesh that avoids the points of high symmetry. Of two sites it is on the one that is lowest at a charge of +2, by 0.03 eV in PBEsol. Its other charges were started only there, and on another site its levels may differ.", "VASP then ran DD-RSH-CAM on three of the defect's structures and on the perfect cell, with the atoms held. Those are the states that were stable in r²SCAN or might become so, and the hybrid hasn't tested any other charge. The valence-band top is the perfect cell's highest level, moved by DD-RSH-CAM's own step from its k-point to the true top, and the gap of 0.4 eV is DD-RSH-CAM's by our DFT code. These values leave out spin–orbit coupling, which narrows the ground state's gap by 0.03 eV. The step from the perfect cell's highest filled level to the valence-band top is 0.20 eV, by two DD-RSH-CAM runs in our DFT code on r²SCAN+rVV10's structures: the perfect supercell at its one k-point, and the crystal's own cell on a k-mesh. Having only one k-point shifts that level, usually downwards through the exact exchange, and counting the step from it cancels that error. DD-RSH-CAM's share of exact exchange falls from 100% at short range to 7% at long range, which is the inverse of the crystal's electronic permittivity, and is half way between at 0.4 Å.", "As the Fermi level rises through the gap, the defect's charge goes from +2 to +1, then 0. (+2/+1) lies 0.16 eV above the valence-band top and 0.19 eV below the conduction-band bottom. (+1/0) isn't settled: at a charge of 0, a further electron may well be held like the one before it, but this method can't show by how much. It isn't known whether the defect can turn negative.", "Counting from the valence-band top, the study from r²SCAN+rVV10's energies, in HSE06's gap of 0.4 eV, has (+2/+1) at 0.07 eV; (+1/0) not settled. That puts (+2/+1) 0.34 eV below HSE06's conduction-band bottom.", "At a charge of +2, its 3 nearest Sb (at first 2.80 to 3.15 Å away) move by up to 0.5 Å outwards. At a charge of +1, with one unpaired electron and 38% of the atoms' spin on one Sb, its 3 nearest Sb (at first 2.80 to 3.15 Å away) move by up to 0.1 Å outwards and 0.7 Å inwards.", "That near the valence-band top, and at so high a charge, (+2/+1) may not lie in the gap at all, given the error of the correction for the cell's size. Not every starting structure settled in the search for a distortion that traps an electron at a charge of +2, so a lower state at a charge of +1 may have been missed.", "These further numbers aren't settled. By DD-RSH-CAM's own states, at +2, +1 and 0, (+1/0) lies 0.14 eV inside the conduction band."]}, "run_times": {"this_property": ["Our DFT code, r²SCAN DFPT permittivity and Born charges with their ground state (10 atoms, 150 k-points, further k-points of its own for the field's response): 5.6 min on 16 vCPUs (Intel Xeon).", "Our DFT code, RPA@r²SCAN dielectric matrix at one q-point with its ground state (10 atoms, 3 k-points, 1,156 empty bands, 150 eV screening cutoff): 29 s on 16 vCPUs (Intel Xeon).", "Our DFT code, DD-RSH-CAM single point (10 atoms, 81 k-points): 5.9 min on 16 vCPUs (Intel Xeon).", "Our DFT code, DD-RSH-CAM's screened stand-in single point with band energies, 4 runs (10 atoms, 81 k-points): from 4.8 min (bands at 3 k-points) to 8.9 min (bands at 8 k-points) on 16 vCPUs, summing to 25 min.", "Our DFT code, r²SCAN single point, 2 runs (10 atoms): 10 s (36 k-points) and 22 s (150 k-points) on 4 vCPUs (AMD EPYC).", "Our DFT code, r²SCAN single point with band energies, 2 runs (10 atoms, 96 k-points): 9 s (bands at 51 k-points) and 17 s (bands at 159 k-points) on 16 vCPUs (AMD EPYC).", "Our DFT code, r²SCAN single point with band energies (10 atoms, 96 k-points, bands at 4 k-points): 24 s on 4 vCPUs (Intel Xeon).", "Our DFT code, HSE06 single point with band energies, 4 runs (10 atoms, 81 k-points): from 2.4 min (bands at 1 k-point) to 9.2 min (bands at 8 k-points) on 16 vCPUs, summing to 21 min.", "Our DFT code, r²SCAN DFPT permittivity and Born charges with their ground state (10 atoms, 30 k-points): 2.1 min on 16 vCPUs (Intel Xeon).", "Our DFT code, r²SCAN DFPT Γ-point phonons with their ground state (10 atoms, 30 k-points): 7.8 min on 16 vCPUs (Intel Xeon).", "pydefect, finite-size charge corrections, 9 runs: 2 to 4 s each on 4 vCPUs, summing to 27 s.", "Our DFT code, DD-RSH-CAM single point of the perfect supercell for the step to the valence-band top (50 atoms, 1 k-point): 45 s on 16 vCPUs (Intel Xeon).", "Our DFT code, DD-RSH-CAM single point with band edges for the step to the valence-band top (10 atoms, 105 k-points): 60 s on 16 vCPUs (Intel Xeon).", "Its runs, timed or not, include those on the perfect crystal, and the semilocal search for the defect's structures."]}}